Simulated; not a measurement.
{"formula": "GaGeAsSe", "space_group": "P3m1", "property": "electronic permittivity and Born charges", "method": {"name": "HSE06 perturbation theory, with the ions held, on the structure from r²SCAN+rVV10", "program": "dft", "known_error": "In our tests of HSE06 on 19 crystals without moments, the electronic permittivity was typically 2% from the measured one, and at worst 35% too low."}, "notes": ["The indices and the reflectance, at normal incidence, hold well below the gap and above the vibrations, and the polarisability is by Clausius and Mossotti's relation. A single permittivity is a mean over directions, and the single index and the reflectance follow from the mean electronic permittivity. The principal indices are listed lowest first, and the birefringence is their spread.", "Tensors have x along a and y in the plane of a and b, and a Born tensor is that of the atom at its site's listed position, with a row for each direction of the field.", "The structure's stability wasn't tested in HSE06."], "caution": "Some of these results are doubtful; see the notes after them.", "structure": {"cell": {"a": 3.777, "c": 7.911}, "sites": [["Ga", "1a", 0, 0, 0], ["Ge", "1a", 0, 0, 0.3064], ["As", "1b", "1/3", "2/3", 0.4479], ["Se", "1c", "2/3", "1/3", 0.857]], "relaxed_in": "r²SCAN+rVV10", "starting_structure": "a calculated one from the Alexandria database"}, "values": {"electronic_permittivity": 8.78, "refractive_index": 2.96, "principal_refractive_indices": [2.653, 3.108, 3.108], "birefringence": 0.455, "reflectance_below_the_gap": 0.245, "electronic_polarisability_Å3_per_formula_unit": 16.8, "electronic_permittivity_tensor": [[9.66, 0, 0], [0, 9.66, 0], [0, 0, 7.04]], "born_charges_e": [{"site": "Ga", "mean": 1.99, "tensor": [[2.4, 0, 0], [0, 2.4, 0], [0, 0, 1.16]]}, {"site": "Ge", "mean": 0.92, "tensor": [[1.31, 0, 0], [0, 1.31, 0], [0, 0, 0.14]]}, {"site": "As", "mean": -0.97, "tensor": [[-1.28, 0, 0], [0, -1.28, 0], [0, 0, -0.34]]}, {"site": "Se", "mean": -1.95, "tensor": [[-2.44, 0, 0], [0, -2.44, 0], [0, 0, -0.97]]}]}, "ground_state": {"method": "r²SCAN+rVV10", "program": "dft", "energy_above_hull_meV_per_atom": 29, "magnetic_order": "none"}, "notes_on_the_results": {"notes": ["Those differ slightly, which adds to the error of any difference between the runs, and can by itself fail a check.", "The field's first k-mesh was too coarse, so HSE06's response is from a finer one.", "Where the gap without exact exchange is narrow or closed, as it is here, HSE06's electronic permittivity can be far off.", "The remaining notes are on the crystal's structure and ground state.", "At its size, the gap in r²SCAN+rVV10 is typically 20 to 40% too narrow, by our tests, and can be under half the real one."]}, "run_times": {"this_property": ["HSE06 single point (4 atoms, 108 k-points): 10 s on 16 vCPUs (AMD EPYC).", "HSE06 DFPT permittivity and Born charges with their ground state (4 atoms, 108 k-points): 2.3 min on 16 vCPUs (AMD EPYC).", "r²SCAN DFPT permittivity and Born charges with their ground state (4 atoms, 108 k-points): 32 s on 4 vCPUs (AMD EPYC).", "r²SCAN DFPT permittivity and Born charges with their ground state (4 atoms, 243 k-points, 576-point k-mesh for the density and further k-points of its own for the field's response): 51 s on 4 vCPUs (AMD EPYC).", "HSE06 DFPT permittivity and Born charges with their ground state (4 atoms, 405 k-points, further k-points of its own for the field's response): 3.0 min on 32 vCPUs (AMD EPYC).", "Together these used 2.4 vCPU-hours."]}}